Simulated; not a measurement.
{"formula": "MnSbS2Cl", "space_group": "Pnma", "property": "infrared spectrum", "method": {"name": "r²SCAN+rVV10, from the harmonic vibrations at Γ and the Born charges, with those charges from Berry phases, and with the electronic permittivity in PBEsol+U (U = 3.9 eV on Mn)", "program": "dft", "known_error": "In our tests of r²SCAN on 200 measured infrared and Raman lines of 41 crystals, half of the frequencies were within 1.6% and nine in ten within 7%, soft ones worst, but no intensity was compared with a measurement; none of those tests was on a magnet."}, "notes": ["By symmetry, the optical modes are 10Ag + 5B1g + 10B2g + 5B3g, seen in Raman spectra alone; 9B1u + 4B2u + 9B3u, seen in infrared spectra alone; and 5Au, seen in neither.", "Only a few kinds of bond are examined in naming a mode's motion, so it may also stretch others.", "The magnetic order has less symmetry than the atoms, and the modes are averaged over its domains, so any splitting that it causes is left out.", "The lines are at their harmonic, transverse frequencies. Stability away from Γ wasn't calculated. Intensities are areas, averaged over directions and for a mole of the formula as it's written. A relative one has the largest as 100, and is null where symmetry forbids the line. Brackets give the direction of the field that is absorbed. Only the main shares of the kinetic energy are given.", "The values leave out spin–orbit coupling.", "The remaining notes are on the crystal's structure and ground state.", "Without a U, the gap in r²SCAN+rVV10 of a compound with moments on an open d shell can be several times too narrow.", "r²SCAN+rVV10 can choose the wrong magnetic order, or give one to a crystal that really has none."], "caution": "Some of these results are doubtful; see the notes after them.", "structure": {"cell": {"a": 9.403, "b": 3.805, "c": 12.167}, "sites": [["Mn", "4c", 0.0004, 0.25, 0.2352], ["Sb", "4c", 0.3089, 0.25, 0.9638], ["S", "4c", 0.0522, 0.25, 0.6152], ["S", "4c", 0.2442, 0.25, 0.3227], ["Cl", "4c", 0.439, 0.25, 0.6124]], "relaxed_in": "r²SCAN+rVV10", "starting_structure": "a calculated one from the Materials Project"}, "values": {"infrared_active_lines": 22, "strongest_line_cm-1": 124, "its_intensity_km_per_mol": 833, "total_intensity_km_per_mol": 2406, "highest_polar_longitudinal_frequency_cm-1": 341, "lines": [{"frequency_cm-1": 43, "symmetry": "B1g", "relative_intensity": null, "raman_active": true, "kinetic_energy": "Sb 94%"}, {"frequency_cm-1": 45, "symmetry": "B3g", "relative_intensity": null, "raman_active": true, "kinetic_energy": "Sb 95%"}, {"frequency_cm-1": 45, "symmetry": "Au", "relative_intensity": null, "raman_active": false, "kinetic_energy": "Sb 85%"}, {"frequency_cm-1": 56, "symmetry": "B2g", "relative_intensity": null, "raman_active": true, "kinetic_energy": "Sb 74%"}, {"frequency_cm-1": 57, "symmetry": "Ag", "relative_intensity": null, "raman_active": true, "kinetic_energy": "Mn 33%, S 28%, Cl 21%"}, {"frequency_cm-1": 58, "symmetry": "B3u (∥ a)", "relative_intensity": 0, "raman_active": false, "kinetic_energy": "Sb 38%, Cl 27%, S 21%"}, {"frequency_cm-1": 61, "symmetry": "B1u (∥ c)", "relative_intensity": 0, "raman_active": false, "kinetic_energy": "Sb 81%"}, {"frequency_cm-1": 70, "symmetry": "B2u (∥ b)", "relative_intensity": 12, "raman_active": false, "kinetic_energy": "Sb 46%, Mn 35%, Cl 18%"}, {"frequency_cm-1": 73, "symmetry": "Au", "relative_intensity": null, "raman_active": false, "kinetic_energy": "Mn 63%, Cl 31%"}, {"frequency_cm-1": 74, "symmetry": "B1g", "relative_intensity": null, "raman_active": true, "kinetic_energy": "Mn 72%, Cl 26%"}, {"frequency_cm-1": 79, "symmetry": "B3g", "relative_intensity": null, "raman_active": true, "kinetic_energy": "Mn 73%, Cl 26%"}, {"frequency_cm-1": 81, "symmetry": "Ag", "relative_intensity": null, "raman_active": true, "kinetic_energy": "Mn 41%, Sb 38%"}, {"frequency_cm-1": 89, "symmetry": "B3u (∥ a)", "relative_intensity": 3, "raman_active": false, "kinetic_energy": "Sb 36%, Mn 28%, Cl 24%"}, {"frequency_cm-1": 93, "symmetry": "Ag", "relative_intensity": null, "raman_active": true, "kinetic_energy": "Sb 74%"}, {"frequency_cm-1": 98, "symmetry": "B2g", "relative_intensity": null, "raman_active": true, "kinetic_energy": "Mn 47%, Sb 26%, Cl 20%"}, {"frequency_cm-1": 100, "symmetry": "B1u (∥ c)", "relative_intensity": 6, "raman_active": false, "kinetic_energy": "Cl 89%"}, {"frequency_cm-1": 116, "symmetry": "B3u (∥ a)", "relative_intensity": 3, "raman_active": false, "kinetic_energy": "Cl 50%, Sb 31%"}, {"frequency_cm-1": 117, "symmetry": "B2g", "relative_intensity": null, "raman_active": true, "kinetic_energy": "Cl 76%, Sb 20%"}, {"frequency_cm-1": 121, "symmetry": "B1u (∥ c)", "relative_intensity": 0, "raman_active": false, "kinetic_energy": "Mn 50%, Cl 25%, Sb 19%"}, {"frequency_cm-1": 124, "symmetry": "B2u (∥ b)", "relative_intensity": 100, "raman_active": false, "kinetic_energy": "S 77%", "motion": "stretches Sb–S"}, {"frequency_cm-1": 125, "symmetry": "Ag", "relative_intensity": null, "raman_active": true, "kinetic_energy": "Cl 73%"}, {"frequency_cm-1": 126, "symmetry": "B2g", "relative_intensity": null, "raman_active": true, "kinetic_energy": "Sb 40%, Cl 32%, Mn 18%"}, {"frequency_cm-1": 130, "symmetry": "B3u (∥ a)", "relative_intensity": 6, "raman_active": false, "kinetic_energy": "Mn 65%, Cl 18%"}, {"frequency_cm-1": 130, "symmetry": "Au", "relative_intensity": null, "raman_active": false, "kinetic_energy": "S 90%", "motion": "stretches Sb–S"}, {"frequency_cm-1": 142, "symmetry": "Ag", "relative_intensity": null, "raman_active": true, "kinetic_energy": "Mn 39%, Sb 33%, Cl 20%"}, {"frequency_cm-1": 158, "symmetry": "B1u (∥ c)", "relative_intensity": 45, "raman_active": false, "kinetic_energy": "Mn 50%, S 48%"}, {"frequency_cm-1": 177, "symmetry": "B3g", "relative_intensity": null, "raman_active": true, "kinetic_energy": "S 69%, Cl 25%"}, {"frequency_cm-1": 182, "symmetry": "B2u (∥ b)", "relative_intensity": 32, "raman_active": false, "kinetic_energy": "Cl 58%, Mn 30%", "motion": "stretches Mn–Cl"}, {"frequency_cm-1": 182, "symmetry": "B1g", "relative_intensity": null, "raman_active": true, "kinetic_energy": "S 62%, Cl 31%"}, {"frequency_cm-1": 189, "symmetry": "Au", "relative_intensity": null, "raman_active": false, "kinetic_energy": "Cl 65%, Mn 31%", "motion": "stretches Mn–Cl"}, {"frequency_cm-1": 190, "symmetry": "B3u (∥ a)", "relative_intensity": 8, "raman_active": false, "kinetic_energy": "Cl 38%, Mn 37%, S 23%", "motion": "stretches Mn–Cl"}, {"frequency_cm-1": 191, "symmetry": "B2g", "relative_intensity": null, "raman_active": true, "kinetic_energy": "S 77%, Mn 17%"}, {"frequency_cm-1": 195, "symmetry": "B1u (∥ c)", "relative_intensity": 13, "raman_active": false, "kinetic_energy": "Cl 49%, Mn 39%", "motion": "stretches Mn–Cl"}, {"frequency_cm-1": 199, "symmetry": "B2g", "relative_intensity": null, "raman_active": true, "kinetic_energy": "Mn 64%, S 19%"}, {"frequency_cm-1": 204, "symmetry": "B1g", "relative_intensity": null, "raman_active": true, "kinetic_energy": "S 42%, Cl 37%, Mn 21%", "motion": "stretches Mn–Cl"}, {"frequency_cm-1": 205, "symmetry": "Ag", "relative_intensity": null, "raman_active": true, "kinetic_energy": "S 68%, Mn 20%", "motion": "stretches Sb–S"}, {"frequency_cm-1": 206, "symmetry": "B3g", "relative_intensity": null, "raman_active": true, "kinetic_energy": "Cl 48%, S 30%, Mn 21%", "motion": "stretches Mn–Cl"}, {"frequency_cm-1": 218, "symmetry": "B1u (∥ c)", "relative_intensity": 0, "raman_active": false, "kinetic_energy": "S 49%, Mn 35%"}, {"frequency_cm-1": 222, "symmetry": "Au", "relative_intensity": null, "raman_active": false, "kinetic_energy": "S 95%", "motion": "stretches Sb–S"}, {"frequency_cm-1": 225, "symmetry": "B1g", "relative_intensity": null, "raman_active": true, "kinetic_energy": "S 88%", "motion": "stretches Sb–S"}, {"frequency_cm-1": 227, "symmetry": "Ag", "relative_intensity": null, "raman_active": true, "kinetic_energy": "Cl 58%, S 20%, Mn 20%", "motion": "stretches Mn–Cl"}, {"frequency_cm-1": 227, "symmetry": "B3g", "relative_intensity": null, "raman_active": true, "kinetic_energy": "S 94%", "motion": "stretches Sb–S"}, {"frequency_cm-1": 231, "symmetry": "B3u (∥ a)", "relative_intensity": 2, "raman_active": false, "kinetic_energy": "S 72%, Cl 22%", "motion": "stretches Sb–S"}, {"frequency_cm-1": 232, "symmetry": "B2u (∥ b)", "relative_intensity": 5, "raman_active": false, "kinetic_energy": "S 86%", "motion": "stretches Sb–S"}, {"frequency_cm-1": 236, "symmetry": "B2g", "relative_intensity": null, "raman_active": true, "kinetic_energy": "Cl 58%, Mn 33%", "motion": "stretches Mn–Cl"}, {"frequency_cm-1": 269, "symmetry": "B1u (∥ c)", "relative_intensity": 10, "raman_active": false, "kinetic_energy": "S 78%", "motion": "stretches Sb–S"}, {"frequency_cm-1": 280, "symmetry": "B2g", "relative_intensity": null, "raman_active": true, "kinetic_energy": "S 91%"}, {"frequency_cm-1": 280, "symmetry": "Ag", "relative_intensity": null, "raman_active": true, "kinetic_energy": "S 87%", "motion": "stretches Sb–S"}, {"frequency_cm-1": 281, "symmetry": "B3u (∥ a)", "relative_intensity": 19, "raman_active": false, "kinetic_energy": "S 74%, Sb 18%", "motion": "stretches Sb–S"}, {"frequency_cm-1": 290, "symmetry": "B1u (∥ c)", "relative_intensity": 3, "raman_active": false, "kinetic_energy": "S 92%"}, {"frequency_cm-1": 292, "symmetry": "B3u (∥ a)", "relative_intensity": 18, "raman_active": false, "kinetic_energy": "S 78%, Mn 16%"}, {"frequency_cm-1": 299, "symmetry": "Ag", "relative_intensity": null, "raman_active": true, "kinetic_energy": "S 79%"}, {"frequency_cm-1": 308, "symmetry": "B2g", "relative_intensity": null, "raman_active": true, "kinetic_energy": "S 83%", "motion": "stretches Sb–S"}, {"frequency_cm-1": 316, "symmetry": "B2g", "relative_intensity": null, "raman_active": true, "kinetic_energy": "S 88%", "motion": "stretches Sb–S"}, {"frequency_cm-1": 322, "symmetry": "Ag", "relative_intensity": null, "raman_active": true, "kinetic_energy": "S 89%", "motion": "stretches Sb–S"}, {"frequency_cm-1": 331, "symmetry": "B1u (∥ c)", "relative_intensity": 1, "raman_active": false, "kinetic_energy": "S 81%, Sb 15%", "motion": "stretches Sb–S"}, {"frequency_cm-1": 337, "symmetry": "B3u (∥ a)", "relative_intensity": 1, "raman_active": false, "kinetic_energy": "S 84%, Sb 15%", "motion": "stretches Sb–S"}]}, "ground_state": {"method": "r²SCAN+rVV10", "program": "dft", "energy_above_hull_meV_per_atom": 0, "magnetic_order": "antiferromagnetic"}, "notes_on_the_results": {"notes": ["Those differ slightly, which adds to the error of any difference between the runs, and can by itself fail a check.", "HSE06 gave no electronic permittivity. The response to a field didn't converge with the k-points of our usual mesh, and no finer one was run. So PBEsol stood in for HSE06, with a U of 3.9 eV on Mn. In our tests PBEsol+U's value was 8 to 34% above HSE06's in seven magnets, and 81% in one with a narrow gap, so it doesn't compare well with another crystal's in HSE06.", "The Born charges, as means over directions and each element's atoms, are 2.74 for Mn, 4.02 for Sb, −2.52 for S and −1.73 for Cl. A line's dipole needn't follow from the mean Born charges, since their principal values run from 2.01 to 3.44 for Mn, from 2.54 to 5.97 for Sb, from −3.74 to −1.21 for S and from −2.10 to −1.21 for Cl."]}, "run_times": {"this_property": ["r²SCAN+rVV10 finite-difference Γ-point phonons with their ground state (40 atoms, 24 k-points, spin-polarised): 15 min on 16 vCPUs (AMD EPYC).", "r²SCAN+rVV10 single point with Berry-phase polarisation, 31 runs (40 atoms, 36 k-points, spin-polarised): 23 s to 1.9 min each on 16 vCPUs, summing to 35 min.", "HSE06 single point (40 atoms, 6 k-points, spin-polarised): 51 s on 16 vCPUs (AMD EPYC).", "HSE06 DFPT permittivity and Born charges with their ground state (40 atoms, 6 k-points, spin-polarised): 75 min on 32 vCPUs (AMD EPYC).", "PBEsol+U single point, 2 runs (40 atoms, spin-polarised): 9 s (12 k-points) and 24 s (54 k-points) on 16 vCPUs (AMD EPYC).", "PBEsol+U single point with band energies, 3 runs (40 atoms, 54 k-points, spin-polarised): from 41 s (bands at 10 k-points) to 81 s (bands at 56 k-points) on 16 vCPUs (AMD EPYC), summing to 3.2 min.", "PBEsol+U DFPT permittivity and Born charges with their ground state (40 atoms, 6 k-points, spin-polarised): 6.8 min on 16 vCPUs (AMD EPYC).", "PBEsol+U DFPT permittivity and Born charges with their ground state (40 atoms, 24 k-points, further k-points of its own for the field's response, spin-polarised): 6.0 min on 16 vCPUs (AMD EPYC).", "Together these used 58 vCPU-hours."]}}